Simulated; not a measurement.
{"formula": "CeIr2Si", "space_group": "I4_1/amd", "property": "surface energy and work function", "of": {"face": "(1 0 1)", "termination": "Ce, with Ir at 0.30 Å, Si at 0.45 Å, Ir at 0.71 Å and Ce at 1.01 Å beneath it as cut"}, "method": {"name": "r²SCAN on a slab", "program": "dft", "known_error": "In our r²SCAN tests on four faces of Fe and Ni, work functions were 0.25 to 1.0 eV too low, and Fe's mean surface energy matched measurement; other magnets' are untested."}, "notes": ["The slab was started in the crystal's magnetic order, and no other was tried at the face.", "Its f electrons can settle in other orbitals than the crystal's, which isn't checked directly. In our tests that moved a metal's surface energy by about 0.1 J/m², and made an oxide's far too high.", "The surface stress is rough: in our test on one face of a metal, it went from 0.8 to 1.9 N/m with the mesh and the thickness.", "The moments are sizes, for each element's outermost atoms, however deep those lie. Each is within a sphere whose radius is about 0.4 of its atom's shortest bond, so a change in that bond at the face changes the value by that alone.", "The cut breaks 19.2 Ce–Ir (3.04 to 3.34 Å), 11.0 Ce–Si (3.19 Å), 6.9 Ir–Ir (2.59 to 2.87 Å) and 5.5 Ir–Si (2.40 Å) bonds per nm², for the two new faces together.", "The slab is bare and stoichiometric. A learned potential (PET-OMat) chose its cut and starting positions, from which r²SCAN relaxed it. A reconstruction may have been missed, and no other thickness was tried.", "The values leave out spin–orbit coupling.", "The remaining notes are on the crystal's structure and ground state.", "r²SCAN leaves the 4f electron of trivalent Ce at the Fermi level, which can make an insulator a metal. A partly filled 4f shell has several states in r²SCAN, and a calculation can end in one that is up to 0.1 eV per atom above the lowest.", "r²SCAN can give a metal moments that are too large, or that the real one lacks, and can choose the wrong order."], "caution": "The crystal's structure or ground state is in some doubt; see the notes after the results.", "structure": {"origin_choice": 2, "cell": {"a": 4.064, "c": 35.598}, "sites": [["Ce", "8e", 0, 0.25, 0.0504], ["Ir", "4a", 0, 0.75, 0.125], ["Ir", "4b", 0, 0.25, 0.375], ["Ir", "8e", 0, 0.25, 0.2274], ["Si", "8e", 0, 0.25, 0.1609]], "relaxed_in": "r²SCAN", "starting_structure": "a measured one from the Crystallography Open Database", "slab": {"atoms": 48, "thickness_A": 12.1, "surface_cell": {"a": 4.06, "b": 18.03, "gamma": 96.5}}}, "values": {"surface_energy_J_per_m2": 1.91, "work_function_eV": 3.53, "tensile_surface_stress_averaged_over_directions_N_per_m": 1.5, "outer_atoms_move_out_from_slab_middle_A": {"Ce": -0.12}, "moment_within_spheres_of_topmost_atoms_μB": {"Ce": 0.92}, "their_moment_within_spheres_in_the_crystal_μB": {"Ce": 0.72}}, "ground_state": {"method": "r²SCAN", "program": "dft", "energy_above_hull_meV_per_atom": 0, "magnetic_order": "antiferromagnetic", "kind_of_order_is_decided_in_this_method": false}, "notes_on_the_results": {"notes": ["The remaining notes are on the crystal's structure and ground state.", "The magnetic order is undecided, since the lowest states are too close to rank with confidence."]}, "run_times": {"this_property": ["The learned potential PET-OMat, first guess at the structure, which DFT may not use (16 atoms): 13 s on 4 vCPUs (Intel Xeon).", "The learned potential PET-OMat, screening and relaxations of candidate slabs, 3 runs (at most 96 atoms): from 69 s (1 face) to 3.1 min (12 faces) on 16 vCPUs (AMD EPYC), summing to 6.2 min.", "r²SCAN relaxation in a fixed cell, 3 runs (spin-polarised, cell with vacuum): from 33 s (16 atoms, 81 k-points, 5 steps) to 36 min (48 atoms, 18 k-points, 10 steps) on 16 vCPUs, summing to 51 min.", "r²SCAN single point, 6 runs (spin-polarised): from 2.0 min (16 atoms, 196 k-points, cell with vacuum) to 18 min (48 atoms, 42 k-points, cell with vacuum) on 16 vCPUs (Intel Xeon), summing to 51 min.", "Together these used 29 vCPU-hours.", "These runs were for 3 cuts of its faces together."]}}